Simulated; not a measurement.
{"formula": "ZrSe2", "space_group": "P-3m1", "property": "doping limits", "method": {"name": "r²SCAN+rVV10 supercells of the charged native defects, at one k-point, corrected for their size, and set against HSE06's band edges", "program": "VASP 6.6.1, with our DFT code for the band edges and the permittivity, and pydefect 0.10.1 for the correction", "known_error": "Where two crystals' limits differed by 0.75 eV or more, the one with the lower value had reached the higher measured carrier density in 26 of 26 p-type pairs, mostly against three oxides, and 36 of 47 n-type ones, and in wide gaps the limits can be too hopeful by 0.7 eV or more."}, "notes": ["The limits are from vacancies of Zr and Se; interstitial Zr and Se; the antisites Se on Zr and Zr on Se. Net charges are in brackets, with any spin. With its electrons paired, each is taken at its usual charges, or, if it has none, at growing charges of both signs, up to one that is too great for it, and beyond 4 only as far as its ions' full charges lead. Unpaired electrons are tried where one of those states has a level for them. A listed state needn't be the defect's stable one anywhere in the gap, and at a high charge may include carriers that the host traps beside it. The supercell has 54 atoms, and its images lie 11.4 Å apart. There, at one mean-value k-point, away from Γ, VASP relaxed 37 defect structures with PBEsol, and then, with r²SCAN+rVV10, each defect's best at each charge that it held. A relaxation stops, often at its first step in the second functional, once it is predicted to gain under 4 meV more in the first or 8 meV in the second, and that gain is counted. One that runs out of steps may have up to 50 meV left. The size correction (after Kumagai and Oba) uses a static permittivity of 7 to 58 by axis.", "A limit is the Fermi level at which the first of these native defects costs nothing, and says nothing of whether a dopant dissolves or is shallow."], "caution": "Some of these results are doubtful; see the notes after them.", "values": {"host_band_gap_eV": 0.96, "p_type_limit_above_valence_band_eV": null, "n_type_limit_below_conduction_band_eV": -1.15, "growth_for_these_limits": "the best for each doping"}, "structure": {"cell": {"a": 3.788, "c": 6.183}, "sites": [["Zr", "1a", 0, 0, 0], ["Se", "2d", "1/3", "2/3", 0.2537]], "relaxed_in": "r²SCAN+rVV10", "starting_structure": "a calculated one from the Materials Project"}, "ground_state": {"method": "r²SCAN+rVV10", "program": "our DFT code", "energy_above_hull_meV_per_atom": 0, "magnetic_order": "none"}, "notes_on_the_results": {"notes": ["Aligned by the mean electrostatic potential, HSE06's valence-band top lies 0.19 eV below r²SCAN+rVV10's, and its conduction-band bottom 0.18 eV above r²SCAN+rVV10's, whose gap is 0.60 eV with the supercell's settings. The chemical potentials are bounded by the crystal's competing phases, calculated in our DFT code with r²SCAN+rVV10 at 0 K. Any lower form of its own formula is ignored.", "p-type limit: not settled, since the whole cell rearranged around one form of Zr on Se (6+), which might pin first. The structures that did settle put it at 0.30 eV or more, counted from the valence-band top into the gap. With the Fermi level at that value, interstitial Zr (4+) costs nothing. This is with chemical potentials, counted from the elements at 0 K, of −4.18 eV for Zr and −0.26 eV for Se, in equilibrium with solid ZrSe₃ from the Materials Project.", "In that growth, with the Fermi level at the valence-band top, the formation energies, in the order in which the donors would pin it, are −1.18 eV for interstitial Zr (4+), −0.17 eV for interstitial Zr (3+, spin 1/2), 1.38 eV for Zr on Se (6+), 1.93 eV for Zr on Se (5+, spin 1/2) and 1.61 eV for the Se vacancy (2+). For Zr on Se (4+) there is only a rough estimate from PBEsol, by which it would pin the Fermi level later. Interstitial Zr (4+) has 6 Se at 2.67 Å.", "n-type limit: −1.15 eV, counted from the conduction-band bottom into the gap, and so inside the band. Only with the Fermi level there would the Zr vacancy (4−) cost nothing. This is in the growth that favours n-type doping most, with chemical potentials, counted from the elements at 0 K, of −1.89 eV for Zr and −1.41 eV for Se, in equilibrium with solid Zr₂Se₃ (structure by analogy). The limit depends on how stable solid Zr₂Se₃ really is, for which only a predicted structure was used.", "In that growth, with the Fermi level at the conduction-band bottom, the formation energies, in the order in which the acceptors would pin it, are 4.61 eV for the Zr vacancy (4−), 4.49 eV for the Zr vacancy (3−, spin 1/2), 3.67 eV for interstitial Se (2−), 4.76 eV for the Zr vacancy (2−, spin 1) and 5.62 eV for the Zr vacancy (−, spin 3/2). Where a defect costs more at a greater charge, by these energies it never takes that charge with the Fermi level in the gap. Around the Zr vacancy (4−), its 6 nearest Se (at first 2.69 Å away) move about 0.05 Å outwards.", "Se on Zr (2+) and Se on Zr (+) are left out, since each doesn't hold that charge here, and takes electrons from the valence band or from distant atoms. The Se vacancy (+), Zr on Se (2+), the Se vacancy (2−), the Se vacancy (−), interstitial Se (−), Se on Zr (2−), Se on Zr (−), Zr on Se (2−) and Zr on Se (−) are left out, since each doesn't hold that charge here, and gives electrons to the conduction band or to distant atoms. Whether a defect holds a charge was tested only in PBEsol or r²SCAN, so a state that is left out might be held with the Fermi level between r²SCAN's band edge and HSE06's. The n-type limit lies beyond r²SCAN's own band edge, so such a state could pin the Fermi level sooner. A hole or an electron in a wide orbital that is made of a band's own states is taken to move with that band's edge from r²SCAN to HSE06. The formation energies above include that change, which is 0.18 eV for interstitial Zr (3+, spin 1/2), 0.71 eV for the Zr vacancy (4−), 0.18 eV for the Zr vacancy (3−, spin 1/2), 0.19 eV for the Zr vacancy (−, spin 3/2) and 0.36 eV for interstitial Se (2−). Far inside a band, a charge state that wasn't calculated can form first. So may one that the defect doesn't hold at the band's edge. Such a limit can therefore be too hopeful, by up to about 1 eV.", "The remaining notes are on the crystal's structure and ground state.", "At its size, the gap in r²SCAN+rVV10 is typically 20 to 40% too narrow, by our tests, and can be under half the real one."]}, "run_times": {"this_property": ["Our DFT code, r²SCAN single point, 2 runs (3 atoms): 5 s (144 k-points) and 7 s (576 k-points) on 4 vCPUs (Intel Xeon).", "Our DFT code, r²SCAN single point with band energies, 4 runs (3 atoms): from 4 s (320 k-points, bands at 12 k-points) to 9 s (320 k-points, bands at 33 k-points) on 4 vCPUs, summing to 25 s.", "Our DFT code, HSE06 single point with band energies (3 atoms, 240 k-points, bands at 3 k-points): 26 s on 16 vCPUs (AMD EPYC).", "Our DFT code, r²SCAN DFPT Γ-point phonons, permittivity and Born charges with their ground state (3 atoms, 320 k-points, 1,352-point k-mesh for the density and further k-points of its own for the field's response): 45 s on 4 vCPUs (AMD EPYC).", "pydefect, finite-size charge corrections, 49 runs: 2 to 4 s each on 4 vCPUs, summing to 2.2 min.", "Its runs, timed or not, include those on the perfect crystal, and any on an element, but not those behind its hull of competing phases."]}}